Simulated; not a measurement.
{"formula": "AcBiCr2O6", "space_group": "R3", "property": "relaxed structure and formation energy", "method": {"name": "r²SCAN+U (U = 1 eV on Cr)", "program": "dft", "known_error": "On oxides and halides with a U in our tests, it missed measured formation enthalpies by 0.03 eV per atom and volumes by 1% on average."}, "notes": ["A learned potential took the relaxation's first steps, and DFT finished it. No distortion of lower symmetry was looked for, except any that an order of spins or orbitals brings, so the crystal may be unstable against one.", "The values with spin–orbit coupling rest on a further run, with no atom moved and the spins started along c. All the others leave it out. In our tests on four compounds of Pb, formation energies lay 0.12 eV per atom below measured enthalpies on average without the coupling, and 0.03 below with it.", "The hull is built from a list of measured and predicted phases of these elements, in the same method. Most of those were relaxed by a learned potential and then loosely by DFT, which in a few left the potential's cell as it was.", "The energies of the metals with a U, and of O₂, F₂ and Cl₂, each have a shift that is fitted to measured formation enthalpies.", "A label such as Cr1 counts that element's sites, in the structure's order.", "The formation energy is relative to rhombohedral Bi, Cr's fitted energy, fcc Ac and O₂'s fitted energy.", "Our list of phases has no other structure of this formula, so none was compared.", "Actinium has no stable isotope, so this crystal is radioactive.", "In our tests on oxides, the gap in r²SCAN with a U missed measured ones by 0.5 eV on average, and was about as often too wide as too narrow.", "With spin–orbit coupling a gap in r²SCAN+U is usually too narrow, so it needn't be nearer the real one than the gap without.", "r²SCAN+U can choose the wrong magnetic order, or give one to a crystal that really has none."], "structure": {"cell": {"a": 5.567, "c": 13.589}, "sites": [["Bi", "3a", 0, 0, 0], ["Cr", "3a", 0, 0, 0.2254], ["Cr", "3a", 0, 0, 0.7209], ["Ac", "3a", 0, 0, 0.4768], ["O", "9b", 0.1068, 0.3328, 0.3053], ["O", "9b", 0.1315, 0.7811, 0.7969]], "relaxed_in": "r²SCAN+U (U = 1 eV on Cr)", "before_relaxation": {"source": "a calculated one from the Alexandria database", "space_group": "R3", "cell": {"a": 5.65, "c": 13.74}, "sites": [["Bi", "3a", 0, 0, 0], ["Cr", "3a", 0, 0, 0.2262], ["Cr", "3a", 0, 0, 0.7224], ["Ac", "3a", 0, 0, 0.4777], ["O", "9b", 0.0963, 0.3343, 0.3053], ["O", "9b", 0.1208, 0.7695, 0.7972]]}}, "values": {"formation_energy_eV_per_atom": -2.523, "energy_above_hull_meV_per_atom": 12, "band_gap_eV": 2.7, "gap_is_direct": false, "least_direct_gap_eV": 2.9, "density_g_per_cm3": 8.69, "volume_Å3_per_atom": 12.16, "magnetic_order": "ferrimagnetic", "kind_of_order_is_decided_in_this_method": true, "net_moment_μB_per_formula_unit": 0.0, "formation_energy_with_spin_orbit_eV_per_atom": -2.474, "band_gap_with_spin_orbit_eV": 2.36, "dimensions_of_bonding": 3, "is_polar": true, "nearest_neighbours_Å": {"Cr–O": 1.97, "Bi–O": 2.35, "Ac–O": 2.55}, "neighbours": {"Bi": "6 O (3 at 2.35 and 3 at 2.48 Å)", "Cr1": "6 O (3 at 1.97 and 3 at 2.01 Å) [CrO₆ octahedron, angles 83 to 94°]", "Cr2": "6 O at 1.99 Å [CrO₆ octahedron, angles 84 to 96°]", "Ac": "12 O at 2.55 to 3.03 Å [distorted AcO₁₂ cuboctahedron]", "O1": "2 Cr at 1.97 and 1.99 Å (161° apart), 1 Bi at 2.48 Å and 2 Ac at 2.75 and 2.85 Å", "O2": "2 Cr at 1.99 and 2.01 Å (163° apart), 1 Bi at 2.35 Å and 2 Ac at 2.55 and 3.03 Å"}, "shortest_distances_of_other_pairs_Å": {"Bi–Cr": 3.06, "Cr–Ac": 3.32, "Bi–Ac": 3.76, "Cr–Cr": 3.9}, "lowest_mixture_of_other_formulas": [{"formula": "AcCrO3", "space_group": "Pnma", "share_of_atoms": 0.5, "formation_energy_eV_per_atom": -3.197, "structure_is_by_analogy": true}, {"formula": "Bi2O3", "space_group": "P2_1/c", "share_of_atoms": 0.25, "formation_energy_eV_per_atom": -1.373, "structure_is_from": "the Materials Project"}, {"formula": "Cr2O3", "space_group": "R-3c", "share_of_atoms": 0.25, "formation_energy_eV_per_atom": -2.375, "structure_is_from": "the Materials Project"}], "energy_above_that_mixture_meV_per_atom": 12}, "notes_on_the_results": {"notes": ["Through its 6 O, Bi shares faces with 1 Cr and 3 Ac, edges with 3 Cr, and corners with 3 Cr and 3 Ac. Through its 6 O, Cr1 shares faces with 1 Bi and 4 Ac, and corners with 3 Bi and 6 Cr (Cr–O–Cr 161 to 163°). Through its 6 O, Cr2 shares faces with 4 Ac, edges with 3 Bi, and corners with 6 Cr (Cr–O–Cr 161 to 163°). Through its 12 O, Ac shares faces with 3 Bi and 8 Cr, and corners with 3 Bi and 12 Ac.", "Its opposed Cr moments are equal, as in an antiferromagnet, and it counts as ferrimagnetic only because no symmetry relates their sites.", "Occupations of the d shells' natural orbitals, out of 1 for each spin, with U = 1 eV on Cr: Cr1, majority 0.98 × 3, 0.30 × 2 and minority 0.23 × 2, 0.11, 0.10 × 2; Cr2, majority 0.98 × 3, 0.30 × 2 and minority 0.23 × 2, 0.10 × 3.", "The band gap is indirect, from a point near k = (0.65, −0.52, 0.25) to the zone-boundary point k = (0, 0, 1.5). Both edges of the gap belong to the spin of the positive moments. The least direct gap within one spin lies at the zone-boundary point k = (0, 0, 1.5). Here k is in the reciprocal axes of the conventional cell."]}, "run_times": {"relaxation_and_ground_state": ["The learned potential PET-OMat, first guess at the structure, which DFT may not use (10 atoms): 7 s on 4 vCPUs (Intel Xeon).", "r²SCAN+U single point, 8 runs: from 20 s (10 atoms, 4×4×4 k-mesh, light settings) to 1.7 min (10 atoms, 7×7×7 k-mesh, spin-polarised) on 4 vCPUs (Intel Xeon), summing to 6.1 min.", "r²SCAN+U single point, 4 runs (20 atoms, 32 k-points, spin-polarised, light settings): 11 to 20 s each on 16 vCPUs, summing to 66 s.", "r²SCAN+U relaxation, 2 runs (10 atoms, 4×4×4 k-mesh, spin-polarised): 1.7 min (7 steps) and 2.9 min (9 steps) on 4 vCPUs (Intel Xeon).", "r²SCAN+U single point with band energies, 3 runs (10 atoms, 7×7×7 k-mesh, spin-polarised): from 24 s (bands at 19 k-points) to 36 s (bands at 92 k-points) on 16 vCPUs (Intel Xeon), summing to 95 s.", "r²SCAN+U single point with band energies (10 atoms, 4×4×4 k-mesh, bands at 13 k-points, spin-polarised): 36 s on 4 vCPUs (Intel Xeon).", "r²SCAN+U+SOC single point with band energies, 2 runs (10 atoms, 4×4×4 k-mesh): 50 s (bands at 13 k-points) and 3.9 min (with a search for the band edges over many further k-points) on 16 vCPUs (Intel Xeon).", "Together these used 2.7 vCPU-hours."]}}